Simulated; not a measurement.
{"formula": "CsNiUS3", "space_group": "Cmcm", "property": "magnetic ground state among collinear orders", "method": {"name": "r²SCAN+rVV10", "program": "dft", "known_error": "On compounds of Ce, Yb and the actinides in our tests, it told rightly whether a magnet has a net moment or is an antiferromagnet in 29 of 41, and gave moments to 30 of 43 that have no magnetic order. Its competing phases and elements may have used any of our builds. Put on one zero, their energies agreed within 0.13 meV per atom in nine of ten, but about one magnetic run in fifty ended in another state."}, "notes": ["The moments are spins alone, and a site's is that within a sphere whose radius is about 0.4 of its atom's shortest bond.", "A label such as S1 counts that element's sites, in the structure's order.", "The values with spin–orbit coupling rest on a further run, with no atom moved and the spins started along c. All the others leave it out. A small change in an actinide's spin doesn't show that the coupling matters little.", "The polarisation is averaged over about 0.1 eV.", "A partly filled 5f shell has several states in r²SCAN, and a calculation can end in one that is up to 0.1 eV per atom above the lowest, with another gap and another ranking of the magnetic orders.", "The moments on uranium are the spins alone, without the orbital moment, which opposes the spin and is usually as large or larger. The real moments on uranium, and their order, may be quite different, or they may vanish.", "Without a U, r²SCAN+rVV10 can turn an insulating sulfide or selenide with moments into a metal, as r²SCAN did GaV₄S₈ in our tests, though most such metals had no gap in HSE06 either.", "r²SCAN+rVV10 can give a metal moments that are too large, or that the real one lacks, and can choose the wrong order."], "caution": "Some of these results are doubtful; see the notes after them.", "structure": {"cell": {"a": 3.894, "b": 15.154, "c": 10.2}, "sites": [["Cs", "4c", 0, 0.2618, 0.25], ["Ni", "4c", 0, 0.5322, 0.25], ["U", "4a", 0, 0, 0], ["S", "4c", 0, 0.9524, 0.25], ["S", "8f", 0, 0.3856, 0.5642]], "relaxed_in": "r²SCAN+rVV10", "starting_structure": "a calculated one from the Open Quantum Materials Database"}, "values": {"magnetic_order": "ferrimagnetic", "kind_of_order_is_decided_in_this_method": false, "net_moment_μB_per_formula_unit": 1.0, "magnetisation_T": 0.077, "site_moments_μB": {"Ni": -0.7, "U": 1.7, "S1": -0.1, "S2": -0.07}, "spin_polarisation_at_fermi_level_percent": 100, "whole_band_gap_of_the_insulating_spin_eV": 1.3, "with_spin_orbit": {"sizes_of_spin_moments_μB": {"Ni": 0.66, "U": 1.55}, "net_spin_moment_μB_per_formula_unit": 0.91}, "without_it_on_the_same_k_points": {"sizes_of_spin_moments_μB": {"Ni": 0.7, "U": 1.7}, "net_spin_moment_μB_per_formula_unit": 1.0}, "list_of_orders": [{"order": "spins opposed in all of the Ni–U pairs at 3.25 Å, none of the U–U pairs at 3.89 Å, none at 5.10 Å and none of the Ni–U pairs at 7.53 Å", "energy_meV_per_magnetic_atom": 0.0}, {"order": "the ground state's order (spins opposed in all of the Ni–U pairs at 3.25 Å, none of the U–U pairs at 3.89 Å, none at 5.10 Å and all of the Ni–U pairs at 7.53 Å)", "energy_meV_per_magnetic_atom": 0}, {"order": "spins opposed in half of the Ni–U pairs at 3.25 Å, none of the U–U pairs at 3.89 Å, all at 5.10 Å and half of the Ni–U pairs at 7.53 Å (0.5 μB on Ni)", "energy_meV_per_magnetic_atom": 29}]}, "ground_state": {"method": "r²SCAN+rVV10", "program": "dft", "energy_above_hull_meV_per_atom": 0}, "notes_on_the_results": {"notes": ["By their coarse meshes of k-points, the list's energies can be several meV off.", "The magnetic order is undecided, since the lowest states are too close to rank with confidence. One of them has opposed spins and no net moment, and the values are for another. Spins are opposed in all of the Ni–U pairs at 3.25 Å and in none of the Ni–Ni pairs at 3.89 Å. The pairs that S bridges at over 140° are U–S–U at 5.10 Å (148°), all parallel.", "No state is clearly lower than this one, of those found from 12 collinear starts. The list's distances and energies, per Ni or U atom, are from rougher runs with fewer k-points, on the structure relaxed from parallel spins. Some spins of a parallel start turned over by themselves, so there is no relaxed parallel state to compare with. The list leaves out further states, from +31 up.", "It is a half-metal, with its gap in the minority spin. r²SCAN puts the filled 5f levels of uranium too high and the empty ones too low, which can close a gap, and then makes its magnetic order and spin polarisation unreliable."]}}